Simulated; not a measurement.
{"formula": "CsAg3SeS", "space_group": "P3m1", "property": "band gap", "method": {"name": "HSE06, without phonons or spin–orbit coupling, but for the values that name the coupling", "program": "dft", "known_error": "In our tests on 80 compounds of Cu or Ag, HSE06 missed the measured gap by 0.35 eV on average, and was usually too narrow."}, "notes": ["HSE06's band edges were sought on its k-mesh, at points where the ground state's bands lie at or near their edges, and where its own levels pointed to a narrower gap. So a place that symmetry doesn't fix is usually taken from those bands, and is only rough.", "Coordinates of k are in the reciprocal axes of the conventional cell."], "values": {"band_gap_eV": 2.74, "gap_type": "indirect", "valence_top_at": "A", "conduction_bottom_at": "near k = (0, 0, 0.1)", "least_direct_gap_eV": 3.15, "least_direct_gap_at": "near k = (0, 0, 0.19)", "band_gap_with_spin_orbit_eV": 2.68}, "structure": {"cell": {"a": 5.92, "c": 5.961}, "sites": [["Cs", "1a", 0, 0, 0], ["Ag", "3d", 0.5006, 0.4994, 0.4809], ["Se", "1b", "1/3", "2/3", 0.7836], ["S", "1c", "2/3", "1/3", 0.1998]], "relaxed_in": "r²SCAN+rVV10", "starting_structure": "a calculated one from the Open Quantum Materials Database"}, "ground_state": {"method": "r²SCAN+rVV10", "program": "dft", "energy_above_hull_meV_per_atom": 40, "band_gap_eV": 2.12, "magnetic_order": "none"}, "notes_on_the_results": {"notes": ["The gap with spin–orbit coupling is HSE06's, less the 0.06 eV that the coupling takes from the gap in r²SCAN on this structure."]}, "run_times": {"this_property": ["HSE06 single point with band energies (6 atoms, 4×4×4 k-mesh, bands at 3 k-points): 26 s on 16 vCPUs (AMD EPYC).", "r²SCAN single point, 2 runs (6 atoms): 8 s (4×4×4 k-mesh) and 21 s (336 k-points) on 4 vCPUs (Intel Xeon).", "r²SCAN single point with band energies, 2 runs (6 atoms, 4×4×4 k-mesh): 12 s (bands at 16 k-points) and 17 s (bands at 59 k-points) on 4 vCPUs (Intel Xeon).", "r²SCAN+SOC single point with band energies (6 atoms, 4×4×4 k-mesh, with a search for the band edges over many further k-points): 13 s on 16 vCPUs (AMD EPYC).", "Together these used 14 vCPU-minutes.", "Of these, the runs added for a study of the band edges with spin–orbit coupling (methods run: r²SCAN, r²SCAN+SOC) used 7.3 vCPU-minutes.", "A calculation may also rest on runs that weren't added for it."]}}